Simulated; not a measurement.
{"series": "adsorption of a growth species, as the reaction changes (crystal: InP; face: (001)-2×2; cover: H)", "what_changes": "the reaction", "about": "These values are gathered from the members' own records, and the series may have further members that aren't given here. A pair of members is compared in the methods that have both. The methods disagree on it if two put it in opposite orders, each by more than any stated margin, and it's otherwise too close to tell if one is within that margin. Signs are counted likewise. A percentage is null where the mean size is within the margin. Agreement between methods doesn't show that they're right.", "quantities": [{"quantity": "the adsorption energy, in eV", "methods_and_checks": ["Plane-wave PAW DFT on slabs in VASP 6.6.1, with no zero-point terms. A learned potential proposed the structures, r²SCAN+rVV10 converged them, and any other method is a single point on those. This sort of step hasn't been checked against measurements. Where 17 of our saddles' energies from the gas were set against experiments, mostly for small molecules on silicon and metals, r²SCAN+rVV10 was off by 0.38 eV on average (70% of their mean size), and too low in 16. On the same structures the error was 0.30 eV (55%) in rev-vdW-DF2, 0.28 eV (51%) in RPBE. These checks, and any counts of repeated searches, are from calculations in our DFT code, another code. On our DFT code's structures for 81 cases, VASP's barriers and energies differed from that code's by a mean 0.016 eV in r²SCAN+rVV10 (1.4% of their mean size), by 0.009 eV or less in HSE06-D3(BJ) and RPBE (under 1%), and by 0.031 eV in rev-vdW-DF2 (3%). In the 38 quickest of 64 cases that were repeated whole, r²SCAN+rVV10's values differed by a median 0.013 eV (1%). But three of those searches ended with another path or site, and had values up to fourfold, or 1.5 eV, apart. RPBE has no dispersion term, so can put a state that dispersion binds, as it does a large adsorbed molecule, far too high. The methods' agreement is therefore also counted without it."], "members": [{"member": "As₄(g) → As₄*", "r²SCAN+rVV10": -0.64, "HSE06-D3(BJ)": -0.99, "rev-vdW-DF2": -0.59, "RPBE": 0.3}, {"member": "GaCl(g) → GaCl*", "note": "Its own record lists a doubt. It opens a bond of the surface's as it binds.", "r²SCAN+rVV10": -1.78, "HSE06-D3(BJ)": -1.82, "rev-vdW-DF2": -1.33, "RPBE": -0.94}, {"member": "InCH₃(g) → InCH₃*", "note": "Its own record lists a doubt. It opens a bond of the surface's as it binds.", "r²SCAN+rVV10": -2.19, "HSE06-D3(BJ)": -2.26, "rev-vdW-DF2": -1.82, "RPBE": -1.37}, {"member": "InCl(g) → InCl*", "note": "Its own record lists a doubt. It opens a bond of the surface's as it binds.", "r²SCAN+rVV10": -1.29, "HSE06-D3(BJ)": -1.39, "rev-vdW-DF2": -0.9, "RPBE": -0.47}, {"member": "P₂(g) → P₂*", "note": "Its own record lists a doubt. It opens a bond of the surface's as it binds.", "r²SCAN+rVV10": -2.01, "HSE06-D3(BJ)": -2.23, "rev-vdW-DF2": -1.89, "RPBE": -1.28}, {"member": "Sb₂(g) → Sb₂*", "note": "Its own record lists a doubt. It opens a bond of the surface's as it binds.", "r²SCAN+rVV10": -3.04, "HSE06-D3(BJ)": -3.43, "rev-vdW-DF2": -2.83, "RPBE": -2.06}], "agreement": {"margin": 0.03, "all methods but RPBE": {"on_each_member's_sign": {"agree": 6, "disagree": 0}, "on_each_pair's_order": {"agree": 14, "disagree": 1}}, "all methods": {"on_each_member's_sign": {"agree": 5, "disagree": 1}, "on_each_pair's_order": {"agree": 14, "disagree": 1}}, "HSE06-D3(BJ) against r²SCAN+rVV10": {"on_each_member's_sign": {"agree": 6, "disagree": 0}, "on_each_pair's_order": {"agree": 14, "disagree": 0, "too_close_to_tell": 1}, "mean_difference": -0.195, "mean_absolute_difference_as_percent_of_the_mean_size": 10.7, "mean_absolute_difference_in_changes_between_members_as_percent_of_their_mean_size": 18.2}, "rev-vdW-DF2 against r²SCAN+rVV10": {"on_each_member's_sign": {"agree": 6, "disagree": 0}, "on_each_pair's_order": {"agree": 14, "disagree": 1}, "mean_difference": 0.265, "mean_absolute_difference_as_percent_of_the_mean_size": 14.5, "mean_absolute_difference_in_changes_between_members_as_percent_of_their_mean_size": 19.9}, "RPBE against r²SCAN+rVV10": {"on_each_member's_sign": {"agree": 5, "disagree": 1}, "on_each_pair's_order": {"agree": 15, "disagree": 0}, "mean_difference": 0.855, "mean_absolute_difference_as_percent_of_the_mean_size": 46.8, "mean_absolute_difference_in_changes_between_members_as_percent_of_their_mean_size": 10.9}}}]}